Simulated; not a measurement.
{"formula": "Hf3N4", "space_group": "I-43d", "property": "refractive index and optical absorption", "method": {"name": "r²SCAN by independent particles, moved to HSE06's gap, without excitons, local fields, phonons or spin–orbit coupling", "program": "dft", "known_error": "In our tests on 54 crystals with direct gaps over 1.2 eV, it missed the refractive index measured below the gap by 3% on average, while Abbe numbers were about a quarter too high, and absorption near the edge was often only half the measured."}, "notes": ["The onsets share the error of HSE06's gap. In our tests on 150 semiconductors to which it gave 1 to 4 eV, HSE06 missed the measured gap by 0.3 eV on average, and was up to about 1 eV too narrow in ionic ones.", "The remaining notes are on the crystal's structure and ground state.", "The measured crystal that matches it was made under high pressure, and may be only metastable at normal pressure.", "A real form can lie above another if it is made at high pressure or temperature. DFT can also misrank two forms, as r²SCAN puts rutile above anatase, and hcp Co above bcc.", "The gap in r²SCAN is typically 20 to 30% too narrow, by our tests.", "With spin–orbit coupling a gap in r²SCAN is usually too narrow, so it needn't be nearer the real one than the gap without."], "caution": "Some of these results are doubtful; see the notes after them.", "structure": {"cell": {"a": 6.707}, "sites": [["Hf", "12a", 0.375, 0, 0.25], ["N", "16c", 0.065, 0.065, 0.065]], "relaxed_in": "r²SCAN", "starting_structure": "a measured one from the Crystallography Open Database"}, "values": {"refractive_index_at_long_wavelengths": 3.03, "electronic_permittivity": 9.19, "refractive_index_at_589_nm": 3.22, "abbe_number": null, "onset_of_direct_absorption_at_1_per_μm_eV": 2.93, "onset_above_band_gap_eV": 0.98, "onset_of_direct_absorption_at_10_per_μm_eV": 3.61, "direct_absorption_at_589_nm_per_μm": 0.015, "efficiency_of_an_ideal_solar_cell_0.5_μm_thick_by_direct_absorption_percent": 4.8}, "ground_state": {"method": "r²SCAN", "program": "dft", "energy_above_hull_meV_per_atom": 87, "magnetic_order": "none"}, "notes_on_the_results": {"notes": ["Every transition is moved up by 0.59 eV, which makes the least direct gap 1.95 eV, as in HSE06. That is also its band gap.", "The transition across r²SCAN's least direct gap, at Γ, is forbidden or nearly so: its Kane energy 2|p|²/m is under 0.01 eV. The first transition at that point whose mean Kane energy is 1 eV or more lies 1.39 eV higher.", "Direct absorption that is under 1 per μm, but can still matter in a thick piece, begins at the least direct gap of 1.95 eV.", "Up to 9 eV, the mean ε₂, smoothed, has a peak of 15 at 4.7 eV.", "Light of 589 nm lies above the direct gap, so the index there is the real part of a complex one, which we haven't tested and which can change fast with the wavelength. The index rises by 0.1628 from 656 to 486 nm, for an Abbe number of 13.6, which doesn't count, since the crystal absorbs at or near those wavelengths.", "Sunlight (AM1.5G) offers 15.8 mA/cm² above the band gap of 1.95 eV, of which a film 500 nm thick on a mirror, with no reflection at its front, absorbs 3.2. With only the radiative loss of a perfect absorber with that gap, a film's efficiency would be 4.8%.", "Spin–orbit coupling, which is left out, narrows the least direct gap by 0.12 eV, and may move the onsets by as much.", "The remaining notes are on the crystal's structure and ground state.", "The crystal lies 87 meV per atom above another structure of this formula, one from OQMD in space group C2/m."]}, "run_times": {"this_property": ["HSE06 single point with band energies (14 atoms, 5×5×5 k-mesh, bands at 1 k-point): 57 s on 16 vCPUs (Intel Xeon).", "r²SCAN single point with independent-particle optics, 2 runs (14 atoms, 5×5×5 k-mesh): 8 s (1 k-point for the optics, 48 empty bands) and 95 s (67 empty bands) on 4 vCPUs (AMD EPYC).", "Together these used 22 vCPU-minutes."]}}